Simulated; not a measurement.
{"formula": "BaPt", "space_group": "P6_3/mmc", "property": "phonon-limited electrical resistivity", "method": {"name": "Harmonic phonons and their coupling to the electrons by linear response in PBEsol, with spin–orbit coupling, and then the Boltzmann equation, whose result our own script scales to the converged plasma energy", "program": "dft", "known_error": "In our tests on 16 heavy metals it gave 0.6 to 1.3 times the measured resistivities, and typically 0.85 times."}, "notes": ["The mesh of phonons stands for a supercell 15 Å wide. The electrons' smearing of 0.4 eV, with which the phonons were calculated, can hide a weak charge-density wave. For the sums over the Fermi surface, the phonons and their coupling were interpolated onto a much denser mesh.", "The resistivity that is given without an axis is the inverse of the conductivity's mean over directions, the mean free path is a mean too, and the plasma energy a root mean square.", "In our tests on 19 superconductors, which were without spin–orbit coupling, λ in PBEsol missed the value inferred from experiment by a factor of 1.4 on average.", "It's in PBEsol since we don't run r²SCAN's linear response with spin–orbit coupling."], "caution": "Some of these results are doubtful; see the notes after them.", "structure": {"cell": {"a": 5.082, "c": 5.452}, "sites": [["Ba", "2c", "1/3", "2/3", 0.25], ["Pt", "2a", 0, 0, 0]], "relaxed_in": "r²SCAN", "starting_structure": "a measured one from the Crystallography Open Database"}, "values": {"resistivity_300K_microohm_cm": 39, "resistivity_by_axis_300K_microohm_cm": {"a": 36, "c": 44}, "resistivity_rise_300K_percent_per_K": 0.34, "resistivity_77K_microohm_cm": 8.8, "resistivity_of_8nm_wire_along_best_of_three_axes_300K_microohm_cm": 83, "current_weighted_mean_free_path_300K_nm": 16, "drude_lifetime_300K_fs": 31, "electronic_thermal_conductivity_by_wiedemann_franz_300K_W_per_m_K": 19, "plasma_energy_eV": 2.0, "plasma_energy_by_axis_eV": {"a": 2.0, "c": 2.0}, "root_mean_square_fermi_speed_1e6_m_per_s": 0.45, "states_of_both_spins_at_fermi_level_per_eV_per_atom": 0.23, "electron_phonon_coupling_lambda": 0.13, "transport_electron_phonon_coupling": 0.13, "phonon_energy_below_which_half_of_the_transport_coupling_lies_meV": 7.3, "phonon_energy_below_which_half_of_the_resistivity_at_77K_lies_meV": 7.2}, "ground_state": {"method": "r²SCAN", "program": "dft", "energy_above_hull_meV_per_atom": 0, "magnetic_order": "none"}, "notes_on_the_results": {"notes": ["The values aren't for the structure given, but for the one to which it relaxes again in PBEsol without spin–orbit coupling, where its volume is 4.1% smaller.", "The density of states is averaged over much less than 0.1 eV, and a mean over that range differs from it.", "In μΩ cm, the resistivity is 1207 times the transport coupling, λ_tr, over the square of the plasma energy in eV, times 0.99 for how fully 300 K excites the phonons, and times 1.01 for the rest: the current favours the states that scatter least, and the bands change within kT of the Fermi level. The rise with temperature and the value at 77 K are by Ziman's formula, which at 77 K lay 10 to 80% above the full Boltzmann equation in our tests.", "The wire is a square one along a, the best of three directions at right angles, whose walls scatter every electron diffusely. Wires in other directions may differ: in our two tests on cubic metals, they gave up to 7% more in NiAl, and about twice as much in ReO₃.", "The mean free path isn't scaled to the converged plasma energy, and its convergence with the mesh for the Fermi surface wasn't checked. With an eighth of the points on the mesh for the Fermi surface, the resistivity comes out 4% higher, and changes by up to 7% along single directions, and the wire's differs by 1%. That is usually mostly the coarser mesh's own error, and no error bar. The full mesh's density of states is within 3% of the converged one. The phonons' own mesh wasn't refined. The phonons were calculated directly at none of the wavevectors that would double the primitive cell, so an instability there could be missed.", "The remaining notes are on the crystal's structure and ground state.", "Learned potentials relaxed some other structures of this formula and put them higher, and DFT didn't calculate them, so one may still be lower."]}, "run_times": {"this_property": ["PBEsol single point (4 atoms, 5×5×5 k-mesh): 3 s on 4 vCPUs (AMD EPYC).", "PBEsol relaxation, 2 runs (4 atoms): 7 s (448 k-points, 4 steps) and 14 s (13×13×13 k-mesh, 5 steps) on 4 vCPUs (AMD EPYC).", "PBEsol+SOC DFPT electron–phonon coupling with its ground state, Boltzmann resistivity and Eliashberg equations (4 atoms, 6×6×6 k-mesh, 3×3×3 q-mesh, 16×16×16 fine k- and q-mesh): 19 min on 60 vCPUs (AMD EPYC).", "Together these used 19 vCPU-hours."]}}